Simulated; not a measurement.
{"formula": "WB", "space_group": "I4_1/amd", "property": "the elastic constants, and the bulk, shear and Young's moduli", "method": {"name": "small strains, starting from the crystal as relaxed in MS2", "program": "VASP 6.6.1", "run_in": "MS2", "as_run": ["VASP strained the relaxed crystal, in MS2."], "in_general": "The cell is strained slightly along each independent direction, its atoms are relaxed, and the elastic constants are read from the stresses, in the ground state's own method and magnetic order. The moduli are Hill's means for a dense polycrystal at 0 K. They say how a perfect crystal gives at first, and nothing of when it yields or breaks. Our DFT code, VASP or ABINIT gives the forces and stresses, and our own scripts fit the constants to them. Outside our DFT code they also relax the atoms, and they correct VASP's stress for its cutoff."}, "notes": ["VASP strained the relaxed crystal, in MS2."], "values": {"bulk_modulus_in_GPa": 368, "shear_modulus_in_GPa": 214, "Young's_modulus_in_GPa": 537}, "structure": {"origin_choice": 2, "cell": {"a": 3.118, "c": 16.829}, "sites": [["W", "8e", 0, 0.25, 0.0723], ["B", "8e", 0, 0.25, 0.2189]], "relaxed_in": "MS2", "starting_structure": "a measured one from the Crystallography Open Database"}, "notes_on_the_results": {"notes": ["Elastic constants in GPa (atoms relaxed under strains of about 2%, x along a and y in the plane of a and b): C₁₁ = 590, C₁₂ = 261, C₁₃ = 247, C₃₃ = 623, C₄₄ = 232, C₆₆ = 270.", "A polycrystal, by Hill's mean: bulk modulus 368 GPa, shear modulus 214 GPa, Young's modulus 537 GPa, Poisson's ratio 0.26."]}, "run_times": {"this_calculation": ["The learned potential PET-OMat, finite-difference Hessian to precondition DFT's relaxation, 4 runs (8 atoms): 12 to 13 s each on 4 vCPUs (AMD EPYC), summing to 50 s.", "VASP, MS2 relaxation in a fixed cell for the elastic constants, 4 runs (8 atoms, 22×22×22 k-mesh): from 22 min to 61 min (both of those: 3 steps) on 32 vCPUs, summing to 2.7 h.", "Together these used 87 vCPU-hours."]}}